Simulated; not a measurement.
{"formula": "BiAs", "space_group": "R3m", "property": "band gap", "method": {"name": "HSE06, without phonons or spin–orbit coupling, but for the values that name the coupling", "program": "dft", "known_error": "In our tests HSE06 closed several narrow gaps, of up to 0.3 eV, and an optical one of 0.75 eV. A zero can also be false where the real crystal has a lower symmetry."}, "caution": "The crystal's structure or ground state is in some doubt; see the notes after the results.", "structure": {"cell": {"a": 4.183, "c": 11.031}, "sites": [["Bi", "3a", 0, 0, 0], ["As", "3a", 0, 0, 0.4645]], "relaxed_in": "r²SCAN+rVV10", "starting_structure": "a calculated one, made by putting other elements into a structure from the Materials Project or the Crystallography Open Database and relaxing it with the learned potential PET-OMat"}, "values": {"band_gap_eV": 0.0, "band_gap_with_spin_orbit_eV": 0.0}, "ground_state": {"method": "r²SCAN+rVV10", "program": "dft", "energy_above_hull_meV_per_atom": 0, "band_gap_eV": 0.0, "band_gap_with_spin_orbit_eV": 0.0, "magnetic_order": "none"}, "notes_on_the_results": {"notes": ["The bands touch, cross or nearly do, so any gap is under 0.05 eV.", "The band edges aren't followed once the gap has closed, so how far the bands overlap or have crossed is unknown.", "When HSE06 is made self-consistent with spin–orbit coupling, any gap is still under 0.05 eV.", "The remaining notes are on the crystal's structure and ground state.", "The ground state's bands, in r²SCAN+rVV10, touch or overlap only slightly, and that functional can close a real gap."]}, "run_times": {"this_property": ["HSE06 single point with band energies (2 atoms, 7×7×7 k-mesh, bands at 10 k-points): 15 s on 16 vCPUs (AMD EPYC).", "HSE06+SOC single point with band energies (2 atoms, 7×7×7 k-mesh, bands at 2 k-points): 55 s on 16 vCPUs (AMD EPYC).", "Together these used 19 vCPU-minutes."]}}